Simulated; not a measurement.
{"formula": "Y3Co4Ni2", "space_group": "P-6m2", "property": "electric field gradients and quadrupole couplings", "method": {"name": "r²SCAN", "program": "our DFT code", "known_error": "In our tests on 74 crystals, none a known magnet or with a U, 83 quadrupole couplings lay typically 10% from the measured ones, but small ones can be far off, and in four salts with nearly degenerate d orbitals Fe's Mössbauer splittings were mostly 1.6 to 3 times too large."}, "notes": ["The gradients are for atoms at rest. Vzz is the tensor's principal value of largest size. A coupling is the size of eQVzz/h, for the isotope's tabulated quadrupole moment Q (Stone, IAEA, INDC(NDS)-0833, 2021). A site's number counts its element's sites in the structure's order.", "The gradients are those of the magnetic state, whose order, uneven filling of the orbitals or slight distortion can give a site a gradient or an asymmetry that the structure's symmetry forbids. Where it makes a site's atoms differ, the largest is given. An NQR line leaves out the hyperfine field of that order, which would split it.", "The remaining notes are on the crystal's structure and ground state.", "r²SCAN puts the magnetic metals Cr, Fe and Co too low in energy beside many of their compounds, so one that has been made can seem unstable, most of all where that element is among its competing phases.", "r²SCAN can give a metal moments that are too large, or that the real one lacks, and can choose the wrong order."], "caution": "Some of these results are doubtful; see the notes after them.", "values": {"sites": {"Y1": {"Vzz_1e21_V_per_m2": -4.51, "asymmetry": 0.0}, "Y2": {"Vzz_1e21_V_per_m2": -4.47, "asymmetry": 0.0}, "Y3": {"Vzz_1e21_V_per_m2": -4.69, "asymmetry": 0.0}, "Co1": {"Vzz_1e21_V_per_m2": 3.33, "asymmetry": 0.0, "Vzz_axis": "along c", "isotope": "59Co", "quadrupole_coupling_size_MHz": 33.8, "highest_NQR_line_MHz": 7.25}, "Co2": {"Vzz_1e21_V_per_m2": 3.39, "asymmetry": 0.0, "Vzz_axis": "along c", "isotope": "59Co", "quadrupole_coupling_size_MHz": 34.5, "highest_NQR_line_MHz": 7.38}, "Co3": {"Vzz_1e21_V_per_m2": 4.66, "asymmetry": 0.0, "Vzz_axis": "along c", "isotope": "59Co", "quadrupole_coupling_size_MHz": 47.3, "highest_NQR_line_MHz": 10.1}, "Co4": {"Vzz_1e21_V_per_m2": 2.9, "asymmetry": 0.0, "Vzz_axis": "along c", "isotope": "59Co", "quadrupole_coupling_size_MHz": 29.5, "highest_NQR_line_MHz": 6.31}, "Co5": {"Vzz_1e21_V_per_m2": 2.93, "asymmetry": 0.0, "Vzz_axis": "along c", "isotope": "59Co", "quadrupole_coupling_size_MHz": 29.8, "highest_NQR_line_MHz": 6.38}, "Ni1": {"Vzz_1e21_V_per_m2": -2.42, "asymmetry": 0.0, "isotope": "61Ni", "quadrupole_coupling_size_MHz": 9.47, "highest_NQR_line_MHz": 4.73}, "Ni2": {"Vzz_1e21_V_per_m2": -2.44, "asymmetry": 0.0, "isotope": "61Ni", "quadrupole_coupling_size_MHz": 9.55, "highest_NQR_line_MHz": 4.78}, "Ni3": {"Vzz_1e21_V_per_m2": 1.89, "asymmetry": 0.0, "isotope": "61Ni", "quadrupole_coupling_size_MHz": 7.4, "highest_NQR_line_MHz": 3.7}}}, "structure": {"cell": {"a": 3.911, "c": 23.748}, "sites": [["Y", "2g", 0, 0, 0.0834], ["Y", "2g", 0, 0, 0.2514], ["Y", "2g", 0, 0, 0.4188], ["Co", "1c", "1/3", "2/3", 0], ["Co", "1e", "2/3", "1/3", 0], ["Co", "2h", "1/3", "2/3", 0.1672], ["Co", "2h", "1/3", "2/3", 0.3344], ["Co", "2i", "2/3", "1/3", 0.335], ["Ni", "1d", "1/3", "2/3", 0.5], ["Ni", "1f", "2/3", "1/3", 0.5], ["Ni", "2i", "2/3", "1/3", 0.1672]], "relaxed_in": "r²SCAN", "starting_structure": "a calculated one from the Alexandria database"}, "ground_state": {"method": "r²SCAN", "program": "our DFT code", "energy_above_hull_meV_per_atom": 75, "magnetic_order": "ferrimagnetic"}, "notes_on_the_results": {"notes": ["By Löwdin's projections, Co1's d orbitals hold 7.83 electrons, and dxy + dx²−y² − (dxz + dyz)/2 − dz² is −0.01, with z along the axis of Vzz; Co2's d orbitals hold 7.83 electrons, and dxy + dx²−y² − (dxz + dyz)/2 − dz² is −0.02, with z along the axis of Vzz; Co3's d orbitals hold 7.83 electrons, and dxy + dx²−y² − (dxz + dyz)/2 − dz² is 0.00, with z along the axis of Vzz. These counts move charge from anions to cations, so they compare only between sites with like neighbours, and to about 0.03 electron. A positive imbalance makes Vzz more positive, but uneven p orbitals, which aren't counted, often outweigh it.", "The gradient at Ni1, Ni2 and Ni3 is less sure than the known error says. In our repeats of gradients over 0.3 × 10²¹ V/m² that passed our other checks, our DFT code's and VASP's sizes differed by over a quarter at 17 of 48 sites of Ni and 12 of 44 of Ir, against 4% of all others.", "At Y1, Y2, Y3, Ni1, Ni2 and Ni3, a coarser mesh of k-points may change the gradient by up to a quarter, or by 0.04 × 10²¹ V/m² where it is small."]}, "run_times": {"this_property": ["Our DFT code, r²SCAN single point with electric field gradients, 2 runs (18 atoms, spin-polarised): 2.9 min (507 k-points) and 5.0 min (768 k-points) on 16 vCPUs (Intel Xeon).", "Our DFT code, r²SCAN single point (18 atoms, 507 k-points, spin-polarised): 3.1 min on 16 vCPUs (Intel Xeon).", "Together these used 2.9 vCPU-hours."]}}